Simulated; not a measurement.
{"subject": "A step of wet etching: the Si–Si bond of SiH₂(OH)–Si(OH)₃, attacked in water by OH⁻, with 3 further water molecules", "context": "The cluster is a free molecule that stands for one site of silicon, with no lattice to hold it. The etchant is met in TMAH, KOH and ammonia baths. Clusters and etchants are crossed systematically, so this needn't be a workable etch, and one step's rate isn't a film's etch rate.", "cluster_smiles": "O[SiH2:1][Si:2](O)(O)O", "etchant_smiles": "[OH-:3]", "numbered_atoms": "1 is the centre, 2 leaves it, and 3 or an atom like it attacks. Protons on N, O, S and halogens are free to move, so the names are of the starting forms.", "total_charge": -1, "method": {"search": "A learned potential (OrbMol-v2), with a correction for the solvent that we fitted to DFT, searched at random for the complexes, intermediates and saddles, with protons passing directly or by way of the other molecules. It kept only paths on which the named etchant breaks the named bond, though a water may bind the centre too, and which leave the cluster's other bonds whole. So an attack by another of the molecules, on another bond or on a capping group may be faster. Most of that search ran on a quicker network that we taught to copy the potential, which then refined the lowest. All structures are closed shells, so no path by way of radicals, or of the solid's own electrons and holes, was searched.", "structures_and_vibrations": "B3LYP-D4 in PySCF, in a C-PCM continuum of water with SMD's radii (but at least 2 Å for metals), then converged the lowest candidates, followed each saddle downhill to both its ends by relaxations in short steps, and gave the vibrations, by differences of its forces. Its basis is def2-SVP on H to F, and def2-TZVP on heavier atoms without the main groups' f functions, with diffuse functions on N, chalcogens and halogens. Every structure, vibration and energy here is from DFT or beyond. ", "energies": "Final energies are single points by PySCF, in the def2-TZVPD basis with density fitting, in SMD's continuum of water at 25 °C, with SMD18's radii for Br and I and at least 2 Å for each metal. Elements past Kr have def2's scalar-relativistic core potentials, and there is no other relativity, no spin–orbit coupling and no counterpoise correction. The second continuum is C-PCM, with 1.2 times the van der Waals radii (1.32 Å for H, and at least 2.4 Å for metals) and no surface tensions. The values in a vacuum are on the same structures. There most ions with two or more negative charges don't bind their last electrons, which only the basis holds in. CCSD(T) is a composite estimate of its basis limit in a vacuum, with ωB97M-V's solvation energy added: Hartree–Fock in quadruple zeta, MP2's correlation extrapolated from triple and quadruple zeta (both by PySCF), and Psi4's DLPNO-CCSD(T) less its local MP2 in triple zeta, with its normal cut-offs, but for a tight one on pairs and looser ones on triples. The bases are jun-cc-pV(n+d)Z for H, B to F and Al to Cl, cc-pwCVnZ for the d block, and aug-cc-pwCVnZ less its highest diffuse shell for the heavier p block, with core potentials from Cu on. The d block's outer cores and the heavier p block's d shells are correlated, and other cores are frozen. On 14 small reactions of ours, the local approximation was 0.014 eV (0.6% of their mean size) from canonical CCSD(T) on average, and at most 0.04 eV (3%), and bound every complex a little too weakly.", "charges_and_bond_orders": "Charges, Wiberg's bond orders (both in intrinsic atomic orbitals) and frontier levels are ωB97M-V's in SMD. Atoms are numbered by their lines in that point's own structure, and angles are in degrees.", "free_energies": "A free energy adds to each method's energy the zero-point and thermal terms of a rigid rotor and harmonic oscillator, with Grimme's free-rotor entropy for soft modes, at 1 mol/L. Each state is the lowest arrangement that was found for it, with no symmetry number or entropy of conformers, so values are for one bond. Changes of conformer and of hydrogen bonds, the moves of protons away from an intermediate's centre or within the reactants' and products' complexes, and a metal's uptake of water are all taken to be fast.", "barriers_and_rates": "The barrier is the largest rise in free energy along the path, from the separate reactants, their complex, or any intermediate that is reached before that rise's top. B3LYP-D4, with estimated thermal terms, judges which minima off the path are so reached. But where such a minimum seemed deep enough to raise the barrier, and its way in lay within about 30 kJ/mol of that top, ωB97M-V at 25 °C settles it for all methods. Every method's barrier is along the path that is lowest by ωB97M-V, which needn't be its own lowest. Rates are Eyring's, with no tunnelling or recrossing. The continuum is that of pure water at 25 °C at every temperature, which is a rough stand-in for a hot or concentrated bath, and its own entropy is counted in the energy. Bringing molecules together costs a gas's entropy here, so a barrier from the separate reactants probably grows too fast with temperature, by roughly 15 kJ/mol in 100 K, and these rates give no reliable activation energy."}, "known_errors": "These calculations missed their check against measurements, in every method. On 31 measured rates of molecules in water, ωB97M-V's barriers are 13 kJ/mol (17%) off on average, which is over a hundredfold in rate. It orders 49 of 53 clearly different pairs of molecules' rates rightly, but its differences are about as far off as the measured ones are large. Against 19 etch rates of Si, Ge and their compounds, each taken as one site's barrier, it's 27 kJ/mol (30%) off, and orders only 16 of 21 clear pairs rightly, so it doesn't predict selectivities. Its 22 activation energies are 30 kJ/mol (51%) too low on average. No molecule tested an oxidation, fluoride's attack on Si, or any bond of Si or Ge but Si–O, and nothing tested HfO₂, ZrO₂, a low-k film or any III–V compound but AlN. For Si–Si and Si–H bonds, ωB97M-V's barriers are 4 kJ/mol (5%) off on average against five etch rates of silicon, in baths with no oxidant. Water's own path also runs in such a bath, so a barrier above water's doesn't mean that this etchant slows the step. In our own tests, three new searches in place of the one, with an earlier and less thorough way of following them up, moved 102 barriers by 4 kJ/mol (6%) on average, 13 of them by over 10, and by at most 26. Converging and vibrating the structures again in a triple-zeta basis on every atom moved 21 smaller cases' barriers by 1.2 kJ/mol (1.4%) on average, and by at most 4. The forces leave out the grid's response. Adding it, on a finer grid, moved 34 structures' free energies by 0.3 kJ/mol on average (0.4% of a typical barrier), and by at most 3.", "separate_reactants": {"about": "The zero of every level is the cluster alone at 1 mol/L, and the etchant together with its waters at 1 mol/L, each in the continuum.", "cluster": {"centre": "Si2", "centre's_charge": 0.78, "centre's_neighbours": [{"atoms": "Si2–Si3", "group": "Si(O)(O)(O), which leaves", "length_ang": 2.342, "bond_order": 0.88, "charge": 1.54}, {"atoms": "Si2–O1", "group": "OH", "length_ang": 1.668, "bond_order": 0.75, "charge": -0.92, "hydrogen_bonds_accepted": 0, "angle_from_the_leaving_atom": 106}, {"atoms": "Si2–H8", "group": "H", "length_ang": 1.488, "bond_order": 0.9, "charge": -0.17, "angle_from_the_leaving_atom": 111}, {"atoms": "Si2–H9", "group": "H", "length_ang": 1.488, "bond_order": 0.9, "charge": -0.18, "angle_from_the_leaving_atom": 111}], "highest_filled_eV": -10.023, "lowest_empty_eV": 0.666}, "etchant_with_its_waters": {"molecules": "OH⁻ + 3 H₂O", "highest_filled_eV": -9.85}}, "mechanism": "associative: the centre takes a new group, and the bond breaks afterwards", "lowest_path_found": [{"point": "the reactants' complex", "molecules": "Si₂H₅O₄⁻ + 4 H₂O", "free_energy_at_25_C_kJ_per_mol": {"ωB97M-V": -17.5, "PBE0-D3(BJ)": -21.7, "r²SCAN-D4": -27.5, "LC-ωPBE-D3(BJ)": -10.7, "CCSD(T)": -17.0, "ωB97M-V in C-PCM": -22.9}, "energy_without_thermal_terms_by_ωB97M-V_kJ_per_mol": -100.6, "centre": "Si2", "centre's_charge": 0.7, "centre's_neighbours": [{"atoms": "Si2–Si3", "group": "Si(O)(O)(O), which leaves", "length_ang": 2.362, "bond_order": 0.83, "charge": 1.49}, {"atoms": "Si2–O1", "group": "OH", "length_ang": 1.669, "bond_order": 0.75, "charge": -0.95, "hydrogen_bonds_accepted": 0, "angle_from_the_leaving_atom": 113}, {"atoms": "Si2–H12", "group": "H", "length_ang": 1.498, "bond_order": 0.89, "charge": -0.2, "angle_from_the_leaving_atom": 111}, {"atoms": "Si2–H13", "group": "H", "length_ang": 1.492, "bond_order": 0.92, "charge": -0.17, "angle_from_the_leaving_atom": 112}]}, {"point": "saddle 1", "what": "Between the two ends of its descents, Si2–O7 forms, H15 moves from O8 to O5 and H17 moves from O7 to O8.", "unstable_mode_per_cm": "844i", "that_mode_mostly_changes": ["O7–H17", "O8–H17"], "free_energy_at_25_C_kJ_per_mol": {"ωB97M-V": 15.5, "PBE0-D3(BJ)": 11.0, "r²SCAN-D4": 2.5, "LC-ωPBE-D3(BJ)": 19.5, "CCSD(T)": 20.7, "ωB97M-V in C-PCM": 9.4}, "energy_without_thermal_terms_by_ωB97M-V_kJ_per_mol": -50.2, "centre": "Si2", "centre's_charge": 0.72, "centre's_neighbours": [{"atoms": "Si2–Si3", "group": "Si(O)(O)(O), which leaves", "length_ang": 2.358, "bond_order": 0.85, "charge": 1.51}, {"atoms": "Si2–O1", "group": "OH", "length_ang": 1.69, "bond_order": 0.69, "charge": -0.95, "hydrogen_bonds_accepted": 0, "angle_from_the_leaving_atom": 108}, {"atoms": "Si2–O7", "group": "OH", "length_ang": 2.819, "bond_order": 0.09, "charge": -0.85, "hydrogen_bonds_accepted": 2, "angle_from_the_leaving_atom": 77}, {"atoms": "Si2–H12", "group": "H", "length_ang": 1.482, "bond_order": 0.92, "charge": -0.17, "angle_from_the_leaving_atom": 116}, {"atoms": "Si2–H13", "group": "H", "length_ang": 1.488, "bond_order": 0.9, "charge": -0.19, "angle_from_the_leaving_atom": 113}], "other_changing_bonds": [{"atoms": "O7–H17", "length_ang": 1.219, "bond_order": 0.43}, {"atoms": "O8–H17", "length_ang": 1.203, "bond_order": 0.44}]}, {"point": "intermediate 1", "what": "an adduct", "molecules": "Si₂H₇O₅⁻ + 3 H₂O", "free_energy_at_25_C_kJ_per_mol": {"ωB97M-V": 4.5, "PBE0-D3(BJ)": 5.0, "r²SCAN-D4": 0.4, "LC-ωPBE-D3(BJ)": 11.3, "CCSD(T)": 7.7, "ωB97M-V in C-PCM": -5.8}, "energy_without_thermal_terms_by_ωB97M-V_kJ_per_mol": -81.5, "centre": "Si2", "centre's_charge": 0.75, "centre's_neighbours": [{"atoms": "Si2–Si3", "group": "Si(O)(O)(O), which leaves", "length_ang": 2.368, "bond_order": 0.85, "charge": 1.49}, {"atoms": "Si2–O1", "group": "OH", "length_ang": 1.832, "bond_order": 0.49, "charge": -0.92, "hydrogen_bonds_accepted": 1, "angle_from_the_leaving_atom": 92}, {"atoms": "Si2–O7", "group": "OH", "length_ang": 1.932, "bond_order": 0.41, "charge": -0.86, "hydrogen_bonds_accepted": 2, "angle_from_the_leaving_atom": 87}, {"atoms": "Si2–H12", "group": "H", "length_ang": 1.495, "bond_order": 0.89, "charge": -0.21, "angle_from_the_leaving_atom": 122}, {"atoms": "Si2–H13", "group": "H", "length_ang": 1.495, "bond_order": 0.89, "charge": -0.21, "angle_from_the_leaving_atom": 121}]}, {"point": "saddle 2", "what": "Between the two ends of its descents, Si2–Si3 breaks.", "unstable_mode_per_cm": "90i", "that_mode_mostly_changes": ["Si2–Si3"], "free_energy_at_25_C_kJ_per_mol": {"ωB97M-V": 28.6, "PBE0-D3(BJ)": 40.7, "r²SCAN-D4": 41.9, "LC-ωPBE-D3(BJ)": 54.4, "CCSD(T)": 39.2, "ωB97M-V in C-PCM": 23.4}, "energy_without_thermal_terms_by_ωB97M-V_kJ_per_mol": -45.1, "centre": "Si2", "centre's_charge": 1.24, "centre's_neighbours": [{"atoms": "Si2–Si3", "group": "Si(O)(O)(O), which leaves", "length_ang": 2.991, "bond_order": 0.37, "charge": 0.99}, {"atoms": "Si2–O1", "group": "OH", "length_ang": 1.698, "bond_order": 0.64, "charge": -0.95, "hydrogen_bonds_accepted": 0, "angle_from_the_leaving_atom": 172}, {"atoms": "Si2–O7", "group": "OH", "length_ang": 1.675, "bond_order": 0.7, "charge": -0.93, "hydrogen_bonds_accepted": 0, "angle_from_the_leaving_atom": 87}, {"atoms": "Si2–H12", "group": "H", "length_ang": 1.478, "bond_order": 0.85, "charge": -0.21, "angle_from_the_leaving_atom": 74}, {"atoms": "Si2–H13", "group": "H", "length_ang": 1.481, "bond_order": 0.84, "charge": -0.23, "angle_from_the_leaving_atom": 78}], "other_imaginary_modes_counted_as_real_per_cm": ["4i"]}, {"point": "intermediate 2", "what": "an intermediate with the bond broken and a new group on the centre", "molecules": "SiH₃O₃⁻ + SiH₄O₂ + 3 H₂O", "free_energy_at_25_C_kJ_per_mol": {"ωB97M-V": -0.4, "PBE0-D3(BJ)": 10.2, "r²SCAN-D4": 5.0, "LC-ωPBE-D3(BJ)": 28.0, "CCSD(T)": 11.6, "ωB97M-V in C-PCM": -8.3}, "energy_without_thermal_terms_by_ωB97M-V_kJ_per_mol": -79.2, "centre": "Si2", "centre's_charge": 1.35, "centre's_neighbours": [{"atoms": "Si2–Si3", "group": "Si(O)(O)(O), which leaves", "length_ang": 4.061, "bond_order": 0, "charge": 0.97}, {"atoms": "Si2–O1", "group": "OH", "length_ang": 1.645, "bond_order": 0.77, "charge": -0.95, "hydrogen_bonds_accepted": 0, "angle_from_the_leaving_atom": 96}, {"atoms": "Si2–O7", "group": "OH", "length_ang": 1.649, "bond_order": 0.76, "charge": -0.94, "hydrogen_bonds_accepted": 1, "angle_from_the_leaving_atom": 47}, {"atoms": "Si2–H12", "group": "H", "length_ang": 1.485, "bond_order": 0.86, "charge": -0.23, "angle_from_the_leaving_atom": 75}, {"atoms": "Si2–H13", "group": "H", "length_ang": 1.478, "bond_order": 0.89, "charge": -0.19, "angle_from_the_leaving_atom": 153}]}, {"point": "saddle 3", "what": "Between the two ends of its descents, H19 moves from O7 to Si3.", "unstable_mode_per_cm": "792i", "that_mode_mostly_changes": ["O7–H19", "Si3–H19"], "free_energy_at_25_C_kJ_per_mol": {"ωB97M-V": 3.4, "PBE0-D3(BJ)": 9.7, "r²SCAN-D4": 0.4, "LC-ωPBE-D3(BJ)": 27.7, "CCSD(T)": 14.9, "ωB97M-V in C-PCM": -5.0}, "energy_without_thermal_terms_by_ωB97M-V_kJ_per_mol": -66.4, "centre": "Si2", "centre's_charge": 1.35, "centre's_neighbours": [{"atoms": "Si2–Si3", "group": "Si(O)(O)(O), which leaves", "length_ang": 3.855, "bond_order": 0, "charge": 1.1}, {"atoms": "Si2–O1", "group": "OH", "length_ang": 1.656, "bond_order": 0.75, "charge": -0.93, "hydrogen_bonds_accepted": 1, "angle_from_the_leaving_atom": 69}, {"atoms": "Si2–O7", "group": "OH", "length_ang": 1.635, "bond_order": 0.81, "charge": -0.97, "hydrogen_bonds_accepted": 1, "angle_from_the_leaving_atom": 49}, {"atoms": "Si2–H12", "group": "H", "length_ang": 1.484, "bond_order": 0.87, "charge": -0.22, "angle_from_the_leaving_atom": 101}, {"atoms": "Si2–H13", "group": "H", "length_ang": 1.486, "bond_order": 0.87, "charge": -0.21, "angle_from_the_leaving_atom": 147}], "other_changing_bonds": [{"atoms": "Si3–H19", "length_ang": 1.917, "bond_order": 0.44}, {"atoms": "O7–H19", "length_ang": 1.154, "bond_order": 0.44}]}, {"point": "the products' complex", "molecules": "SiH₃O₃⁻ + SiH₄O₂ + 3 H₂O", "free_energy_at_25_C_kJ_per_mol": {"ωB97M-V": -147.4, "PBE0-D3(BJ)": -132.7, "r²SCAN-D4": -151.7, "LC-ωPBE-D3(BJ)": -128.7, "CCSD(T)": -143.1, "ωB97M-V in C-PCM": -155.5}, "energy_without_thermal_terms_by_ωB97M-V_kJ_per_mol": -228.8, "centre": "Si2", "centre's_charge": 1.37, "centre's_neighbours": [{"atoms": "Si2–Si3", "group": "SiH(O)(O)(O), which leaves", "length_ang": 4.486, "bond_order": 0, "charge": 1.63}, {"atoms": "Si2–O1", "group": "OH", "length_ang": 1.639, "bond_order": 0.78, "charge": -0.94, "hydrogen_bonds_accepted": 1}, {"atoms": "Si2–O7", "group": "OH", "length_ang": 1.648, "bond_order": 0.77, "charge": -0.94, "hydrogen_bonds_accepted": 0}, {"atoms": "Si2–H12", "group": "H", "length_ang": 1.487, "bond_order": 0.85, "charge": -0.23}, {"atoms": "Si2–H13", "group": "H", "length_ang": 1.479, "bond_order": 0.89, "charge": -0.2}]}], "barrier": {"at_25_C_kJ_per_mol": {"ωB97M-V": 46.1, "PBE0-D3(BJ)": 62.4, "r²SCAN-D4": 69.4, "LC-ωPBE-D3(BJ)": 65.2, "CCSD(T)": 56.2, "ωB97M-V in C-PCM": 46.3}, "range_over_the_methods_kJ_per_mol": 23.3, "that_range_as_percent_of_ωB97M-V's_barrier": 51, "by_ωB97M-V_it_runs": "from the reactants' complex to saddle 2", "its_parts_by_ωB97M-V_kJ_per_mol": {"energy_in_a_vacuum": 42.5, "the_continuum": 12.9, "zero_point_energy": -4.0, "thermal_enthalpy": 1.6, "minus_T_times_entropy": -6.9}, "the_same_rise_by_the_structures'_B3LYP-D4_kJ_per_mol": 74.6}, "rates": [{"celsius": 25, "barrier_by_ωB97M-V_kJ_per_mol": 46.1, "log10_of_the_rate_per_second_with_1_mol_per_L_of_etchant": {"ωB97M-V": 4.7, "PBE0-D3(BJ)": 1.9, "r²SCAN-D4": 0.6, "LC-ωPBE-D3(BJ)": 1.4, "CCSD(T)": 2.9, "ωB97M-V in C-PCM": 4.7}, "log10_of_the_dilute_rate_constant_from_the_separate_reactants_by_ωB97M-V_L_per_mol_s": 7.8}, {"celsius": 80, "barrier_by_ωB97M-V_kJ_per_mol": 45.1, "log10_of_the_rate_per_second_with_1_mol_per_L_of_etchant": {"ωB97M-V": 6.2, "PBE0-D3(BJ)": 3.8, "r²SCAN-D4": 2.8, "LC-ωPBE-D3(BJ)": 3.2, "CCSD(T)": 4.7, "ωB97M-V in C-PCM": 6.2}}], "net_reaction": {"about": "That bond's reaction with the neutral reagent, between separate molecules in the continuum with no explicit water, each at 1 mol/L but for water, which is pure. Against eight measured equilibria, ωB97M-V's net reactions are 28 kJ/mol (109%) too favourable for the four in which HF replaces a borate's OH, and 6 (47%) off on average for the rest.", "smiles": "O + O[SiH2][Si](O)(O)O >> O[SiH2]O + O[SiH](O)O", "free_energy_at_25_C_kJ_per_mol": {"ωB97M-V": -134.7, "PBE0-D3(BJ)": -114.6, "r²SCAN-D4": -127.8, "LC-ωPBE-D3(BJ)": -119.8, "CCSD(T)": -131.3, "ωB97M-V in C-PCM": -138.6}, "energy_without_thermal_terms_by_ωB97M-V_kJ_per_mol": -118.9}, "starts_in_the_search": 8193, "series": ["SiH₂(OH) bound to a substituted Si, in which what changes is the group that leaves", "SiH₂(OH)–Si(OH)₃ with each etchant"], "structures_ang": {"the separate cluster": ["O -0.403 1.040 -2.103", "Si -0.522 1.294 -0.459", "Si 0.334 -0.631 0.563", "O 1.920 -0.912 0.215", "O 0.405 -0.505 2.205", "O -0.640 -1.862 0.066", "H -0.718 1.735 -2.702", "H -1.938 1.532 -0.065", "H 0.263 2.492 -0.055", "H 2.176 -1.027 -0.712", "H -0.420 -0.385 2.699", "H -0.454 -2.773 0.347"], "the reactants' complex": ["O 1.277 1.497 -2.011", "Si 0.996 -0.104 -2.387", "Si -0.631 -1.111 -1.002", "O -1.312 -2.383 -1.856", "O -0.046 -1.527 0.423", "O -1.946 -0.090 -0.926", "O 2.135 -0.407 1.331", "O -1.182 -0.615 2.597", "O 1.176 2.072 0.618", "O -1.525 1.660 1.194", "H 1.243 1.745 -1.046", "H 2.287 -0.863 -2.346", "H 0.583 -0.097 -3.820", "H -0.753 -3.167 -1.964", "H -1.997 -1.111 2.763", "H 1.328 -0.884 0.950", "H 2.875 -0.660 0.760", "H -0.778 -1.030 1.767", "H -1.497 0.907 1.844", "H 0.224 2.011 0.856", "H 1.569 1.225 0.946", "H -1.883 0.619 -0.246", "H -2.145 2.312 1.555"], "saddle 1": ["O -0.287 -1.081 2.655", "Si 0.257 -1.065 1.054", "Si -0.903 0.648 -0.079", "O 0.128 1.862 -0.519", "O -1.824 0.123 -1.327", "O -2.009 1.353 0.933", "O 1.236 -1.259 -1.582", "O -0.725 -1.559 -2.964", "O 2.341 1.051 -1.846", "O -0.906 1.545 3.476", "H -0.461 -0.204 3.058", "H -0.039 -2.446 0.604", "H 1.728 -0.849 1.103", "H 0.948 1.626 -1.029", "H -1.432 -0.546 -1.989", "H -1.695 1.545 1.844", "H 0.276 -1.483 -2.299", "H -1.478 1.683 4.248", "H -1.089 -2.445 -2.824", "H 1.987 0.097 -1.809", "H 1.775 -2.058 -1.515", "H -0.171 2.169 3.590", "H 2.341 1.292 -2.784"], "intermediate 1": ["O -0.245 -0.868 2.416", "Si 0.420 -0.995 0.714", "Si -0.878 0.847 -0.015", "O 0.107 2.093 -0.508", "O -1.934 0.438 -1.226", "O -1.893 1.515 1.103", "O 1.094 -1.098 -1.094", "O -0.698 -1.209 -3.026", "O 2.208 1.128 -1.981", "O -0.658 1.467 3.554", "H 0.111 -1.549 3.007", "H -0.056 -2.405 0.570", "H 1.831 -0.819 1.178", "H 0.880 1.853 -1.075", "H -1.582 -0.145 -1.943", "H -1.526 1.632 2.012", "H 0.024 -1.274 -2.330", "H -0.454 0.536 3.236", "H -1.103 -2.088 -3.059", "H 1.857 0.228 -1.707", "H 1.730 -1.825 -1.176", "H -1.283 1.357 4.287", "H 2.050 1.183 -2.935"], "saddle 2": ["O -0.917 4.950 -0.380", "Si -0.800 3.262 -0.515", "Si -0.389 0.302 -0.374", "O -0.888 -1.114 -1.165", "O 1.351 0.250 -0.542", "O -0.441 -0.288 1.260", "O -2.354 2.935 -1.047", "O 0.412 -3.516 -0.351", "O -0.595 -2.822 2.157", "O 2.765 -2.041 -0.338", "H -1.190 5.430 -1.176", "H -0.433 2.975 0.888", "H 0.277 3.063 -1.512", "H -0.445 -1.960 -0.919", "H 1.683 0.814 -1.256", "H -0.325 0.395 1.937", "H -2.461 1.978 -1.172", "H 1.301 -3.092 -0.320", "H 0.060 -3.409 0.562", "H -0.583 -1.871 1.869", "H -1.532 -3.041 2.264", "H 2.285 -1.171 -0.390", "H 3.217 -2.030 0.519"], "intermediate 2": ["O 1.933 -1.721 -0.987", "Si 2.647 -0.293 -0.591", "Si -0.795 1.841 -0.288", "O -1.027 1.144 -1.868", "O -1.367 3.447 -0.511", "O -2.201 1.311 0.535", "O 1.907 0.464 0.674", "O 0.649 -1.192 2.480", "O -1.681 -1.443 1.091", "O -0.691 -1.575 -1.509", "H 0.958 -1.698 -1.214", "H 2.645 0.624 -1.759", "H 4.028 -0.628 -0.183", "H -1.897 1.312 -2.272", "H -0.682 4.058 -0.819", "H -2.134 0.370 0.798", "H 1.067 1.034 0.407", "H 0.545 -0.710 3.314", "H 1.149 -0.577 1.888", "H -0.869 -1.400 1.660", "H -2.265 -2.093 1.509", "H -1.094 -1.652 -0.614", "H -0.826 -0.623 -1.740"], "saddle 3": ["O 0.324 2.092 0.776", "Si 1.479 1.216 1.576", "Si 0.835 -0.269 -1.923", "O 0.424 1.385 -2.058", "O 1.555 -0.538 -3.447", "O -0.642 -1.092 -2.202", "O 1.586 -0.320 1.026", "O -2.143 -1.251 0.117", "O -2.226 1.320 0.950", "O -0.220 -2.137 1.903", "H -0.631 1.819 0.888", "H 2.734 1.974 1.345", "H 1.176 1.167 3.031", "H 0.346 1.797 -1.174", "H 2.442 -0.163 -3.548", "H -1.138 -0.846 -3.001", "H -1.657 -1.212 -0.742", "H -1.493 -1.644 0.748", "H 1.437 -0.445 -0.111", "H -2.236 0.366 0.658", "H -2.577 1.313 1.853", "H 0.492 -1.508 1.614", "H 0.133 -3.021 1.720"], "the products' complex": ["O -1.807 0.561 -0.216", "Si -1.063 2.012 -0.379", "Si 0.440 -2.082 0.673", "O -0.408 -1.495 -0.552", "O -0.082 -1.510 2.142", "O 2.062 -1.742 0.588", "O 0.343 2.126 0.474", "O 2.403 0.744 -0.629", "O -2.614 -0.399 2.198", "O 0.973 -0.472 -2.549", "H -2.677 0.309 2.857", "H -0.777 2.274 -1.814", "H -1.973 3.037 0.176", "H -1.232 -0.306 -0.375", "H -1.000 -1.153 2.206", "H 2.302 -0.851 0.247", "H 1.983 0.394 -1.462", "H 1.143 1.674 0.101", "H 3.232 1.171 -0.892", "H -2.436 0.061 1.340", "H 0.410 -3.566 0.735", "H 0.408 -0.899 -1.830", "H 0.371 0.112 -3.035"]}, "run_times": ["search by a learned potential (OrbMol-v2) plus a model of solvation, 3 runs (11 to 23 atoms): 32 to 989 s each on 16 vCPUs (AMD EPYC, Intel Xeon).", "convergence of saddles, with the descents to their ends, by B3LYP-D4 in C-PCM water, in PySCF, 4 runs (23 atoms): 433 to 881 s each on 8 vCPUs (AMD EPYC, Intel Xeon).", "relaxation of the lowest candidates by B3LYP-D4 in C-PCM water, in PySCF, 4 runs (23 atoms): 257 to 369 s each on 8 vCPUs (AMD EPYC, Intel Xeon).", "vibrations by B3LYP-D4 in C-PCM water, in PySCF, 7 runs (23 atoms): 484 to 693 s each on 16 vCPUs (AMD EPYC, Intel Xeon).", "def2-TZVPD single points in PySCF, in four functionals in SMD water, and in ωB97M-V also in C-PCM and a vacuum, 14 runs (3 to 23 atoms): 18 to 796 s each on 4 vCPUs (AMD EPYC, Intel Xeon).", "relaxation of the lowest candidates by B3LYP-D4 in C-PCM water, in PySCF, 5 runs (3 to 12 atoms): 17 to 139 s each on 4 vCPUs (AMD EPYC).", "vibrations by B3LYP-D4 in C-PCM water, in PySCF, 5 runs (3 to 12 atoms): 7 to 258 s each on 4 vCPUs (AMD EPYC).", "search by a learned potential (OrbMol-v2) plus a model of solvation, 3 runs (3 to 8 atoms): 10 to 155 s each on 4 vCPUs (AMD EPYC)."]}